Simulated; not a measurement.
{"title": "Selective deposition: MoCl₅ [molybdenum pentachloride] on a layer of the inhibitor CF₃COOH [trifluoroacetic acid] on bare Mo(110)", "layer": {"each_molecule_binds_by": "CF₃COOH → C₂OF₃* + O* + ½ H₂", "molecules_in_the_full_cell": 6, "molecules_per_nm2": 3.9, "note": "The layer is taken as given here, whether or not it would form and last at a process's temperature."}, "notation": "A star marks what is bound to the surface, and an inhibitor's group is written as its formula in square brackets.", "series": [{"series": "Selective deposition: MoCl₅ [molybdenum pentachloride] on a layer of CF₃COOH [trifluoroacetic acid] on each surface", "what_changes": "the surface"}, {"series": "Selective deposition: each precursor on a layer of CF₃COOH [trifluoroacetic acid] on bare Mo(110)", "what_changes": "the precursor"}, {"series": "Selective deposition: MoCl₅ [molybdenum pentachloride] on a layer of each inhibitor on bare Mo(110)", "what_changes": "the inhibitor"}], "method": {"slab": "The slab was cut from the bulk crystal, with 4 atomic layers. The lowest 2 are held at the bulk's places. Its pattern was then repeated in a wider cell. Learned potentials proposed the layer's packing. For this record DFT relaxed all but the 44 held atoms of the slab's 130 (Mo₈₈C₁₂O₁₂F₁₈), in a periodic cell of 12.96 by 13.34 Å at 117° (1.54 nm²) that is 27.5 Å high. Those atoms and that height are the full layer's.", "dft": "Plane-wave PAW DFT, with a cutoff of 570 eV (around which the plane waves fade out), a 2×2 mesh of k-points shifted from Γ by 0.5 and 0.5 of a step, Gaussian smearing of 0.2 eV and a dipole correction. Each gas is one molecule in a box, at the same cutoff. Structures were converged on r²SCAN+rVV10's own forces, to 0.05 eV/Å, or at worst 0.1, unless a doubt says otherwise, by our optimiser, in which a learned potential only chooses the next point. Each energy is then a single point with a search for lower electronic states, magnetic ones included. The values in optB88-vdW and rev-vdW-DF2 are such single points on r²SCAN+rVV10's structures, and not those methods' own minima or saddles.", "search": "The structures were proposed by the potential PET-MAD (PET-MAD-S 1.6, learned from r²SCAN without spin), with D3(BJ) added. For binding, the whole precursor was dropped on the layer from up to 32 starts, and the lowest were briefly annealed with the layer. A reaction's own start counts as bound too, unless the potential's way in to it has a hump that would hinder it. A lower start behind such a hump is noted, or listed as a reaction if it binds by over 1.8 eV. Each search's energies count from the lowest, in DFT, of a few forms of the layer alone, among them any lower one that it had itself made. These reactions were searched, unless a note says otherwise: the sort that is fastest on the clean face and up to two others, at the roomiest places that the layer leaves, and the likeliest of a few sorts of attack on the inhibitor. For each, the precursor was lowered into the layer from up to 32 starts, held with its bonds half made, and annealed. The lowest structures were climbed to saddles, or scanned along those bonds. Where the top was low, the precursor was also drawn back out by stages, to look for a higher point on its way in. DFT then converged the best path's top and its products, but didn't follow the path between them. A saddle has a negative curvature in DFT along the reacting bonds, and may have soft unstable motions besides. Where none was reached, the top is a structure that springs held, without the springs' energy, which can lie above or below the true saddle. Where the way in has a top too, the values are for the one whose free energy at 500 K is estimated to be higher, and each rate takes whichever is higher by its own method and temperature. Where DFT's top came out low enough for the way in to matter, that way was searched again, and its hump is given if DFT has it over 0.1 eV above the top. A second learned potential also annealed some of the best structures, and its structure is used where DFT found that clearly lower. A lower pose or path, or another reaction altogether, may exist.", "warnings": "The optimiser's points go through the program's interface for dynamics, which can warn of a trajectory's energy whenever the search jumps to an unrelated structure. A real change of electronic state at a given structure shows against its single point, and is then listed as a doubt.", "states": "All of these are r²SCAN+rVV10's, unless a key names another method. An atom's number is its place in the cell, and a bonded neighbour is any atom within about 1.3 times the sum of the covalent radii, which at a saddle can be a mere contact. Energies count from the surface before the step, with any arriving gas far away. Atoms' moments are Hirshfeld's. The dipole is the whole cell's, and is positive where its positive end is on top. The room above a site is the mean distance to the inhibitors' nearest heavy atom from points 1.5, 3 and 4.5 Å above it, each counted up to 6 Å. Positions are those of the precursor and the atoms that hold it, with the vacuum along +z.", "rates": "Rates are by transition-state theory, from each named method's energies on r²SCAN+rVV10's structures, with a value for each temperature. The spread is the range of the methods' logarithms. rev-vdW-DF2 and optB88-vdW are close kin, so their agreement shows little. Gases are ideal, with their translation, rigid rotation, symmetry number and spin. Vibrations from the clean face are r²SCAN+rVV10's harmonic ones for the same sort of state without the inhibitor, so they leave out any entropy that crowding takes. Estimated vibrations come from a rule of ours, which turns a gas's rigid motions into soft vibrations and is fitted to calculated ones, so their prefactors are only typical ones. On 919 calculated states, most of them outside that fit, it misses the free energy's thermal part by 12% on average (about 13-fold in a rate at 280 °C), and by far more with bulky ligands, so it's shifted to match a like calculated state where there is one. Every site is taken to cover 0.2 nm², to match the calculated one, to ignore its neighbours and to trap each molecule that strikes it while it's empty. Desorption follows from that by detailed balance. “At once” marks a constant over kT/h, about 10¹³ s⁻¹, where this theory fails and no spread is given. A reaction's rate is how fast an unreacted site is converted for good, if that were its only reaction. A product can fall back until its by-product leaves, or until a further step uses it up, which is assumed to take a second. Only the time that a site spends unreacted is counted, so a rate can exceed that step's. The rate includes the wait for a molecule, so it can't exceed the collisions, and methods that all reach that limit may still differ on the barrier. Tunnelling, other conformers and a weakly bound molecule's free gliding are left out, so the spread isn't the whole error. These are single steps on an ideal face, and not rates of growth."}, "known_errors": ["This method's transition states missed our check against measurements: r²SCAN+rVV10 put 18 of 19, mostly of small molecules on silicon and metals, lower against the gas than experiments do, and was off by 0.38 eV on average (76% of their mean size, or 3.7 decades in a rate at 250 °C), and rev-vdW-DF2 by 0.30 eV (59%). A second check judged r²SCAN+rVV10's mean errors by pass marks that we fixed beforehand. Its measurements are mostly of small molecules, and its desorptions mostly of weakly bound ones, near 200 K. The 55 free-energy barriers to desorption from metals were 22% off, mostly too high, which passes, but is no better than guessing one value for all (rev-vdW-DF2 was 30% off, mostly too low, and misses). Without Au and Ag r²SCAN+rVV10's error is 32%, which would miss. The 31 on bare oxides and graphite were 18% off, which passes (rev-vdW-DF2 was 29% off, and misses). The 20 prefactors of desorption were 1.5 decades off, mostly too high, which only just passes, but is no better than guessing one value for all. The 16 free-energy barriers to a first reaction on metals were 26% off, mostly too low, which misses (rev-vdW-DF2 was 26% off, mostly too low, and misses). The 14 free-energy barriers to a layer's decomposition on metals were 51% off, mostly too high, which misses, and is no better than guessing one value for all (rev-vdW-DF2 was 50% off, and misses). The worst was four times too high, in a perfect layer that left its fragments no free site, and 3 more layers gave no value. The 10 chances that a precursor reacts at a collision were 4.2 decades off, too high in 8, which misses, and is no better than guessing one value for all (rev-vdW-DF2 was 4.0 decades off, too high in 8, and misses). About half of those references are our estimates from the dose that saturates a face, whereas the calculation is for its best site. The 12 chances that H₂ or CH₄ reacts at a collision with a metal were 1.6 decades off, too high in 12, which passes (rev-vdW-DF2 was 1.0 decades off, too high in 10, and passes). The 43 full layers' densities were 27% off, which misses. On metals the outcome was right for 42 of 43 molecules that react on heating, and 18 of 27 that leave whole, which misses. Another 5 of its slowest cases hadn't ended. No rate was checked for a precursor of Mo, Ru or Hf, on a native oxide, or for any precursor on a layer.", "The layer is one packing in a small periodic cell, on an ideal slab, and a missing molecule repeats in every cell. A real layer has a range of gaps, and boundaries and dirt, and can spread aside to make room. A co-reactant can also change it, as by hydrolysing a silane's remaining ligands. So these numbers don't say whether a real film grows. No barrier in a layer has been checked against a measurement.", "Forty cases on layers were searched again, from another seed and with twice the effort. In r²SCAN+rVV10, 76 bound states moved by 0.06 eV on average (5% of the binding), and three were lower by 0.2 to 0.9 eV. 126 reactions' tops moved by 0.15 eV (13% of their mean distance from the gas's level): 12 were lower by 0.2 to 1.3 eV, and 14 higher by 0.2 to 1.0. So the fastest rate at 250 °C moved over a hundredfold on 17 of 75 faces. Both searches share their potentials and their rules for sites, and can miss the same path.", "Outside the rates, energies are electronic ones, extrapolated to no smearing, with no zero-point, thermal or entropy terms and no spin–orbit coupling. They hold for this slab and coverage, and the slab's size wasn't varied for this case.", "These are calculated steps on ideal slabs, and no forecast of whether or where a film grows, even where the methods agree. A rule that we built on such steps called 22 of 50 published cases of selective deposition rightly (44%), where always saying “no selectivity” gets 25."], "on_the_full_layer": {"the_layer_alone": {"room_above_the_roomiest_site_Å": 2.4, "work_function_eV": 6.12, "dipole_e_Å": -1.11}, "binding": {"value": {"quantity": "adsorption energy of the whole precursor, which is negative where it binds", "eV": {"r²SCAN+rVV10": -0.72, "optB88-vdW": -0.83, "rev-vdW-DF2": -0.56}, "agreement": "The slab's 3 methods with dispersion agree on the sign, and span 0.27 eV, or 37% of r²SCAN+rVV10's value."}, "held_by": "no bond or hydrogen bond, going by distances", "shortest_distances_Å": {"its Cl to an inhibitor's O": 3.07}, "height_of_its_Mo_above_the_undisturbed_layer's_highest_heavy_atom_Å": 1.3, "bader_charge_of_the_bound_molecule_e": 0.01}, "reactions": [{"sort": "scission of its Mo–Cl bond", "equation": "MoCl₅ → MoCl₄* + Cl*"}, {"sort": "an attack at the O that anchors the inhibitor, with a ligand going to the face's Mo", "equation": "[O]* + MoCl₅ → Cl* + [O]MoCl₄"}], "rates": {"celsius": [250, 400, 550], "gas_pressure_Pa": 10, "log10_collisions_with_a_site_per_second": [4.1, 4.1, 4.0], "the_whole_molecule": {"vibrations": "estimated", "entropy_of_adsorption_J_per_mol_K_at_400_C_and_1_bar": -172, "desorption": {"log10_prefactor_per_second_at_400_C": 16.8, "arrhenius_activation_energy_eV_at_400_C": {"r²SCAN+rVV10": 0.57, "optB88-vdW": 0.68}, "log10_rate_constant_per_second": {"r²SCAN+rVV10": [11.3, 12.6, "at once"], "rev-vdW-DF2": [12.8, "at once", "at once"], "optB88-vdW": [10.2, 11.7, 12.7], "spread": [2.6, null, null]}}, "log10_share_of_sites_taken_if_it_did_not_react": {"r²SCAN+rVV10": [-7.1, -8.5, -9.3], "rev-vdW-DF2": [-8.7, -9.7, -10.3], "optB88-vdW": [-6.1, -7.7, -8.6], "spread": [2.6, 2.0, 1.7]}}, "reactions": [{"equation": "MoCl₅ → MoCl₄* + Cl*"}, {"equation": "[O]* + MoCl₅ → Cl* + [O]MoCl₄, where the inhibitor's group is in square brackets", "vibrations": "estimated", "over_its_transition_state_from_the_bound_molecule": {"log10_prefactor_per_second_at_400_C": 12.0, "arrhenius_activation_energy_eV_at_400_C": {"r²SCAN+rVV10": 0.74, "rev-vdW-DF2": 0.62, "optB88-vdW": 0.63}, "log10_rate_constant_per_second": {"r²SCAN+rVV10": [4.8, 6.4, 7.4], "rev-vdW-DF2": [6.0, 7.3, 8.2], "optB88-vdW": [5.9, 7.2, 8.1], "spread": [1.2, 0.9, 0.8]}}, "log10_reverse_rate_constant_per_second": {"r²SCAN+rVV10": [12.1, 12.4, 12.5], "rev-vdW-DF2": [11.4, 11.8, 12.0], "optB88-vdW": [11.7, 12.0, 12.2], "spread": [0.7, 0.6, 0.5]}, "log10_chance_that_a_colliding_molecule_reacts_before_it_leaves": {"r²SCAN+rVV10": [-6.4, -6.1, -5.9], "rev-vdW-DF2": [-6.8, -6.4, -6.1], "optB88-vdW": [-4.3, -4.5, -4.5], "spread": [2.5, 1.9, 1.6]}, "log10_rate_per_site_per_second_if_it_were_the_only_reaction": {"r²SCAN+rVV10": [-2.3, -2.0, -1.8], "rev-vdW-DF2": [-2.7, -2.3, -2.1], "optB88-vdW": [-0.2, -0.4, -0.5], "spread": [2.5, 1.9, 1.6]}}]}}, "on_the_layer_with_one_molecule_missing": {"the_layer_alone": {"room_above_the_roomiest_site_Å": 2.5, "work_function_eV": 5.93, "dipole_e_Å": -0.94}, "binding": {"doubts": ["Some of these results are doubtful; see the notes after them."], "value": {"quantity": "adsorption energy of the whole precursor, which is negative where it binds", "eV": {"r²SCAN+rVV10": -2.51, "optB88-vdW": -1.78, "rev-vdW-DF2": -1.78}, "agreement": "The slab's 3 methods with dispersion agree on the sign, and span 0.73 eV, or 29% of r²SCAN+rVV10's value."}, "held_by": "bonding of its Cl to the face's Mo and bonding of its Mo to the face's Mo", "shortest_distances_Å": {"its Cl to the face's Mo": 2.46}, "height_of_its_Mo_above_the_undisturbed_layer's_highest_heavy_atom_Å": -1.2, "bader_charge_of_the_bound_molecule_e": -1.06, "notes_on_the_results": {"doubts": ["The search moved inhibitors by up to 1.8 Å across the face, and the energies include that. No barrier to those moves was calculated, so the layer may block more than this shows."]}}, "reactions": [{"sort": "scission of its Mo–Cl bond", "equation": "MoCl₅ → MoCl₄* + Cl*"}, {"sort": "the reaction of a pose as DFT relaxed it", "equation": "MoCl₅ → its products* (Mo–Cl parted)"}], "not_searched": ["No further reaction was searched, since in the learned potential the precursor reacts freely with the face itself."], "rates": {"celsius": [250, 400, 550], "gas_pressure_Pa": 10, "log10_collisions_with_a_site_per_second": [4.1, 4.1, 4.0], "the_whole_molecule": {"vibrations": "estimated", "entropy_of_adsorption_J_per_mol_K_at_400_C_and_1_bar": -195, "desorption": {"log10_prefactor_per_second_at_400_C": 18.1, "arrhenius_activation_energy_eV_at_400_C": {"r²SCAN+rVV10": 2.37, "rev-vdW-DF2": 1.64, "optB88-vdW": 1.64}, "log10_rate_constant_per_second": {"r²SCAN+rVV10": [-4.8, 0.3, 3.5], "rev-vdW-DF2": [2.3, 5.8, 8.0], "optB88-vdW": [2.2, 5.8, 8.0], "spread": [7.1, 5.5, 4.5]}}, "log10_share_of_sites_taken_if_it_did_not_react": {"r²SCAN+rVV10": [0.0, 0.0, -0.1], "rev-vdW-DF2": [0.0, -1.7, -4.0], "optB88-vdW": [0.0, -1.7, -3.9], "spread": [0.0, 1.7, 3.9]}}, "reactions": [{"equation": "MoCl₅ → MoCl₄* + Cl*"}, {"equation": "MoCl₅ → its products* (Mo–Cl parted)"}]}}, "run_times": ["annealing of the layer with the learned potential PET-MAD and D3(BJ), 2 runs (123 to 130 atoms): 365 to 418 s each on 16 vCPUs (AMD EPYC, Intel Xeon).", "search for the precursor's poses on the layer with the learned potential PET-MAD and D3(BJ), 2 runs (129 to 136 atoms): 450 to 851 s each on 16 vCPUs (AMD EPYC, Intel Xeon).", "search for the precursor's reaction in the layer with the learned potential PET-MAD and D3(BJ), 3 runs (129 to 136 atoms): 2,098 to 3,824 s each on 16 vCPUs (AMD EPYC).", "r²SCAN+rVV10 relaxation of a molecule in the DFT code, with the learned potential PET-MAD choosing the steps, 2 runs (6 atoms): 44 to 93 s each on 8 vCPUs (AMD EPYC, Intel Xeon).", "r²SCAN+rVV10 single point of a molecule in the DFT code, with a search for lower electronic states, 2 runs (6 atoms): 35 to 97 s each on 8 vCPUs (AMD EPYC).", "r²SCAN+rVV10 relaxation, with the learned potential PET-MAD choosing the steps, 10 runs (129 to 136 atoms): 591 to 4,018 s each on 32 vCPUs (AMD EPYC, Intel Xeon).", "anneals by molecular dynamics, and relaxations with a learned potential, and not DFT, 7 runs (129 to 136 atoms): 130 to 206 s each on one shared H100.", "r²SCAN+rVV10 single point, with a search for lower electronic states, 10 runs (129 to 136 atoms): 569 to 2,041 s each on 32 vCPUs (AMD EPYC, Intel Xeon).", "r²SCAN+rVV10 relaxation, with the learned potential PET-MAD choosing the steps, 11 runs (123 to 130 atoms): 71 to 955 s each on 16 vCPUs (AMD EPYC, Intel Xeon).", "r²SCAN+rVV10 single point, with a search for lower electronic states, 5 runs (123 to 130 atoms): 1,185 to 2,846 s each on 16 vCPUs (AMD EPYC).", "r²SCAN+rVV10 search for a saddle in the DFT code, with the learned potential PET-MAD choosing the steps, 4 runs (136 atoms): 1,247 to 3,591 s each on 32 vCPUs (AMD EPYC, Intel Xeon).", "rev-vdW-DF2 single point, with a search for lower electronic states, 6 runs (123 to 136 atoms): 585 to 2,767 s each on 16 vCPUs (AMD EPYC, Intel Xeon).", "optB88-vdW single point, with a search for lower electronic states, 6 runs (123 to 136 atoms): 645 to 3,581 s each on 16 vCPUs (AMD EPYC, Intel Xeon).", "rev-vdW-DF2 single point of a molecule in the DFT code, with a search for lower electronic states, 2 runs (6 atoms): 37 to 44 s each on 8 vCPUs (AMD EPYC, Intel Xeon).", "optB88-vdW single point of a molecule in the DFT code, with a search for lower electronic states, 2 runs (6 atoms): 38 to 40 s each on 8 vCPUs (AMD EPYC, Intel Xeon).", "rev-vdW-DF2 single point, with a search for lower electronic states, 9 runs (129 to 136 atoms): 305 to 1,585 s each on 32 vCPUs (AMD EPYC, Intel Xeon).", "optB88-vdW single point, with a search for lower electronic states, 9 runs (129 to 136 atoms): 309 to 1,173 s each on 32 vCPUs (AMD EPYC, Intel Xeon).", "r²SCAN+rVV10 held relaxation, with the learned potential PET-MAD choosing the steps, 3 runs (129 to 136 atoms): 1,568 to 1,859 s each on 32 vCPUs (Intel Xeon).", "search for the precursor's way in between the inhibitors with the learned potential PET-MAD and D3(BJ) (136 atoms): 1,294 s on 16 vCPUs (AMD EPYC)."]}